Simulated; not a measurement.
{"formula": "C10H13ClO2", "space_group": "P2_1", "property": "orbital make-up of the electronic states", "method": {"name": "r²SCAN+rVV10, with Löwdin's projections of the states", "program": "our DFT code", "known_error": "In our tests on 61 crystals, our DFT code and VASP agreed within 0.05 eV on a centre and 1 point on a share nine times in ten, but another choice of orbitals often changes a share by 10 to 60% of itself, and typically moves a centre by 0.1 eV, or by 0.3 for an early metal's d and 0.7 for a metal's p."}, "notes": ["Our DFT code projects the states on free atoms' orbitals, made orthogonal by Löwdin's method, and our own script averages over energy, so counts and shares are approximate.", "A shell's centre is the mean energy of the middle 80% of its filled states, over all its element's atoms, and its marks are the means around their 10% and 90% points. Its count includes its share of the bonds, so a formally empty shell has one too.", "What a shell has below the lowest energy that is counted, as in the 2s bands of N, O and F, is left out, so its count can be short.", "Energies are from the valence-band top, and states are counted down to −12 eV. A shell may have gaps between its marks, so its centre is a mean and needn't be a level. Weight in a distant band can pull a mark far out, and the centre too.", "The shares of the highest filled and the lowest empty state are means over any states that are degenerate with them. Those within 0.3 eV can differ, since a flatter band nearby can outweigh that state.", "The rest of the states lies in shells that aren't named, such as most elements' outer s, or in no orbital, as between the atoms.", "The remaining notes are on the crystal's structure and ground state.", "In a crystal of molecules, the gap in r²SCAN+rVV10 was typically 35 to 45% narrower than by G₀W₀ in our tests."], "values": {"filled_shells": {"C 2p": {"electrons_per_atom": 2.8, "centre_eV": -5.24, "lower_mark_eV": -8.9, "upper_mark_eV": -1.5}, "H 1s": {"electrons_per_atom": 0.7, "centre_eV": -5.34, "lower_mark_eV": -9.4, "upper_mark_eV": -2.8}, "O 2p": {"electrons_per_atom": 4.2, "centre_eV": -4.49, "lower_mark_eV": -8.2, "upper_mark_eV": -1.2}, "Cl 3p": {"electrons_per_atom": 5.1, "centre_eV": -3.54, "lower_mark_eV": -6.7, "upper_mark_eV": -1.8}}, "shares_within_0.3_eV_of_the_valence_band_top_percent": {"C 2p": 64, "O 2p": 22, "Cl 3p": 8, "H 1s": 4, "the rest": 2}, "shares_within_0.3_eV_of_the_conduction_band_bottom_percent": {"C 2p": 83, "H 1s": 7, "Cl 3p": 2, "the rest": 8}, "shares_of_the_highest_filled_state_percent": {"C 2p": 63, "O 2p": 21, "Cl 3p": 10, "H 1s": 3, "the rest": 2}, "shares_of_the_lowest_empty_state_percent": {"C 2p": 83, "H 1s": 7, "Cl 3p": 2, "the rest": 8}}, "structure": {"cell": {"a": 5.906, "b": 8.678, "c": 9.475, "beta": 106.32}, "sites": [["C", "2a", 0.0179, 0, 0.3369], ["C", "2a", 0.0536, 0.0901, 0.0932], ["C", "2a", 0.111, 0.585, 0.2122], ["C", "2a", 0.1429, 0.089, 0.246], ["C", "2a", 0.168, 0.1694, 0.0055], ["C", "2a", 0.311, 0.8404, 0.7023], ["C", "2a", 0.3501, 0.1698, 0.311], ["C", "2a", 0.3628, 0.2905, 0.5342], ["C", "2a", 0.375, 0.2499, 0.0743], ["C", "2a", 0.469, 0.2526, 0.2266], ["H", "2a", -0.0838, 0.3816, 0.6479], ["H", "2a", 0.1075, 0.5274, 0.9563], ["H", "2a", 0.1706, 0.4933, 0.7183], ["H", "2a", 0.0833, 0.463, 0.1843], ["H", "2a", 0.1414, 0.6006, 0.3302], ["H", "2a", 0.0445, 1.0502, 0.4458], ["H", "2a", 0.1699, 0.2947, 0.5018], ["H", "2a", 0.1701, 0.8079, 0.7503], ["H", "2a", 0.2641, 0.6267, 0.18], ["H", "2a", 0.2542, 0.8171, 0.585], ["H", "2a", 0.3377, 0.9647, 0.7191], ["H", "2a", 0.4308, 0.4007, 0.5073], ["H", "2a", 0.427, 0.2696, 0.6522], ["O", "2a", 0.094, 0.1729, 0.8568], ["O", "2a", 0.4425, 0.1652, 0.4621], ["Cl", "2a", 0.5193, 0.3498, 0.9662]], "relaxed_in": "r²SCAN+rVV10", "starting_structure": "a measured one from the Crystallography Open Database"}, "ground_state": {"method": "r²SCAN+rVV10", "program": "our DFT code", "energy_above_hull_meV_per_atom": 197, "magnetic_order": "none"}, "notes_on_the_results": {"notes": ["The remaining notes are on the crystal's structure and ground state.", "Its volume ends 9% smaller than in the measured structure from which it began. The calculation leaves out thermal and zero-point expansion."]}, "run_times": {"this_property": ["Our DFT code, r²SCAN+rVV10 single point with density of states (52 atoms, 45 k-points, 420-point k-mesh for the density of states): 1.8 min on 16 vCPUs (AMD EPYC)."]}}